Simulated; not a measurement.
{"material": "amorphous SiO₂/largely crystalline HfO₂ with an oxide layer of 75% Sr and 25% Tc", "family": "dipole layers between amorphous silica and largely crystalline hafnia", "design": {"dopant": "Tc", "codopant": "Sr", "share": 75}, "added_cations_1e14_per_cm2": {"Sr": 5.44, "Tc": 1.81}, "method": "Learned potentials made this structure. NEP89 quenched the two films, and PET-MAD relaxed them, and then, with every mass set to 25 u, melted the middle of the stack at 5000 K, held it at 3200 K for 4.5 ps, cooled it to 1400 K in 9 ps and then to 100 K, and relaxed it. r²SCAN at 500 eV (PAW, Γ point, dipole correction) then relaxed it for up to 12 steps, towards 0.12 eV/Å. Atoms tagged 0 stayed where the potentials put them, and those tagged 2 moved as one body. The undoped stacks' and crystalline oxides' values were calculated beforehand in the DFT code, with the same PAW files. A threshold shift is the vacuum step of a blank, which is the same stack with a layer of HfO₂, less this stack's. In trials with Tc alone, no chain of bonds joined the silica to the hafnia in 8 of 11 cells. The shift of such a cell is that of two separate faces with the oxide between them, and not of a bonded gate stack.", "check_against_measurements": "This method missed its check: for six elements, differences between mean shifts were 0.32 V off, where 0.25 was allowed and predicting no change gives 0.44. That supports a large change's direction, and not its size. The other quantities are unchecked. Measured with Sr alone, in other stacks: the most negative of five caps of unknown dose (Kirsch et al., Applied Physics Letters, 2008), whose shifts were 0.25 to 0.6 V in size (Sivasubramani et al., VLSI Symposium 2007). No measured shift was compared for Tc.", "limits": "There is no silicon channel, gate metal or fixed charge, and the layer was put at the interface by hand. The potentials have no explicit long-range electrostatics. PET-MAD's energies favour large dipoles more than r²SCAN's do, so it probably exaggerates differences between layers. The slab's free faces can set its gap. The melt's height is fixed by an assumed volume for each oxide, which the added thickness mostly repeats.", "note": "This is one small glass. Its step scatters from glass to glass by 0.6 to 1.2 V, depending on the layer, so only the mean of many is a prediction. A state's shares are as the DFT code divides it among the atoms, and another division would give other shares.", "zero_of_the_shifts": "The blank only adds HfO₂ to HfO₂, which should shift nothing, yet its vacuum step lies 0.26 ± 0.05 V from that of the stack with no layer, for an unknown cause. So the zero of these shifts is unsure by about that much, and those from the blank were mostly more negative than the measured ones.", "threshold_shift_of_all_cells_V": {"mean": -0.883, "standard_error": 0.09, "cells": 110, "mean_from_the_stack_with_no_layer": -0.602}, "r2SCAN": {"vacuum_step_hafnia_less_silica_eV": 0.097, "slab_gap_eV": 1.675, "highest_filled_state_shares": {"O": 0.95, "Si": 0.0, "Hf": 0.05, "Tc": 0.0, "Sr": 0.0}, "lowest_empty_state_shares": {"O": 0.5, "Si": 0.0, "Hf": 0.02, "Tc": 0.48, "Sr": 0.01}, "threshold_shift_V": -1.685, "largest_force_left_eV_per_angstrom": 0.661, "dopants": {"Sr": {"effective_coordination_number": 5.47, "oxygen_bond_angstrom": 2.541, "share_of_its_oxygens_on_Si": 0.47, "share_of_its_oxygens_on_Hf": 0.5}, "Tc": {"effective_coordination_number": 4.29, "oxygen_bond_angstrom": 1.753, "share_of_its_oxygens_on_Si": 0.0, "share_of_its_oxygens_on_Hf": 0.44}}, "Si_O_Si_bridges": 44, "oxygens_on_one_Si": 8, "O_O_bonds": 0}, "structure_from_the_learned_potentials": {"cell_angstrom": [10.5, 10.5, 30.0], "elements": "O Si O O Si O O O O O O O Si Si O O Si Si O O Si O O O O O O Si Si O Si Si O Si Si Si O Si O O O Si Si O O O O O Si Si O O Si Si O O O O O O Si O O O O Si O O O O Si O O O O Hf O O Hf O O O O O O O Hf O O O O O O Hf O O O O Hf O O O Hf Hf O O Hf Hf O O O O O O O O Hf O Hf O Hf Hf O Hf O Hf O Hf O Hf Hf O Hf O O Hf O Hf Hf O O Hf O Hf O O O O O O Tc Sr O O Tc O O O O Sr Sr Sr O Sr Sr", "tags": "111010100010011100000100100111111011000101011111000100100001010010110010122222112211112221212122112212111122211111121222122221212111212122211211111111111111111111111", "positions_angstrom": [[2.05, 4.989, 10.246], [3.79, 0.735, 13.529], [0.488, 4.079, 12.332], [10.174, 3.996, 5.317], [7.024, 4.331, 13.094], [6.128, 1.006, 5.795], [5.591, 1.445, 10.314], [4.032, 7.667, 8.418], [0.287, 7.834, 7.633], [8.171, 8.088, 7.983], [6.404, 3.255, 11.973], [9.475, 1.37, 5.708], [5.433, 10.312, 6.69], [2.903, 3.764, 9.492], [9.958, 8.715, 9.964], [1.931, 7.825, 10.098], [9.619, 8.668, 8.383], [2.504, 10.096, 6.951], [2.319, 4.42, 5.696], [2.261, 8.677, 6.149], [0.765, 8.012, 6.089], [6.988, 7.023, 10.075], [1.303, 0.606, 6.578], [10.314, 9.224, 5.478], [5.41, 7.544, 12.141], [5.412, 8.695, 6.372], [7.575, 3.194, 5.619], [1.729, 9.041, 13.485], [5.042, 2.623, 11.315], [4.234, 3.696, 10.459], [4.324, 8.706, 12.219], [9.949, 3.04, 13.123], [10.116, 4.107, 9.927], [4.936, 7.294, 7.114], [6.941, 7.231, 11.697], [0.629, 4.891, 10.97], [6.409, 2.52, 7.922], [6.594, 1.3, 8.983], [6.242, 6.45, 7.562], [2.015, 2.467, 9.432], [8.523, 5.543, 8.541], [0.554, 7.928, 10.898], [10.264, 0.127, 6.362], [8.017, 1.08, 9.666], [0.975, 8.577, 14.822], [0.622, 3.486, 17.874], [7.91, 8.388, 12.249], [2.281, 0.079, 13.352], [9.132, 2.937, 6.026], [0.816, 5.0, 5.95], [6.099, 10.469, 8.172], [3.007, 8.143, 12.987], [6.217, 2.586, 6.296], [9.75, 4.507, 8.415], [3.916, 1.231, 15.052], [9.269, 3.171, 7.63], [0.504, 5.069, 7.548], [4.152, 6.164, 6.238], [0.719, 6.55, 5.385], [4.854, 10.051, 13.008], [3.755, 4.588, 6.468], [4.181, 9.128, 16.077], [2.544, 9.824, 8.543], [3.454, 4.271, 8.032], [0.588, 8.768, 12.287], [7.463, 6.754, 8.554], [7.348, 5.824, 12.422], [8.57, 3.881, 13.383], [3.888, 0.28, 6.548], [4.923, 3.544, 5.97], [3.178, 8.606, 9.423], [9.679, 10.195, 7.825], [4.102, 0.238, 20.962], [2.77, 2.429, 22.663], [0.044, 2.421, 22.857], [4.174, 7.67, 23.153], [2.802, 0.672, 24.614], [8.054, 0.672, 24.614], [1.951, 5.183, 17.77], [3.671, 6.006, 18.594], [0.038, 5.917, 22.862], [8.048, 4.171, 24.628], [4.239, 7.829, 21.066], [3.487, 1.765, 17.91], [2.543, 4.008, 16.196], [9.93, 8.917, 18.33], [9.421, 4.168, 23.153], [2.798, 4.169, 24.623], [0.363, 0.666, 24.672], [0.381, 6.409, 18.177], [2.761, 5.915, 22.666], [5.764, 4.489, 18.159], [8.011, 5.915, 22.667], [10.367, 5.972, 20.138], [8.02, 2.431, 22.667], [0.044, 9.415, 22.854], [2.34, 9.083, 18.074], [4.687, 9.181, 18.976], [1.511, 2.42, 24.245], [8.05, 7.668, 24.618], [7.589, 8.974, 19.586], [5.609, 7.675, 24.683], [0.738, 8.081, 16.923], [8.022, 7.865, 17.805], [0.162, 2.883, 14.55], [1.62, 4.882, 19.912], [4.174, 4.172, 23.152], [6.762, 2.423, 24.25], [5.29, 9.42, 22.861], [8.41, 6.066, 18.92], [9.4, 0.88, 21.08], [8.677, 1.75, 15.995], [1.708, 7.423, 20.425], [7.632, 9.834, 16.832], [1.083, 10.324, 20.259], [0.359, 7.669, 24.678], [1.122, 2.607, 16.228], [5.614, 0.672, 24.675], [9.426, 7.666, 23.15], [5.607, 4.171, 24.682], [5.875, 9.558, 20.562], [4.18, 0.673, 23.149], [2.798, 7.668, 24.62], [6.758, 5.92, 24.253], [5.295, 2.424, 22.86], [8.102, 2.34, 20.518], [5.287, 5.923, 22.866], [2.708, 9.207, 20.248], [2.768, 9.419, 22.664], [3.274, 5.992, 20.584], [9.702, 9.524, 20.194], [6.207, 6.285, 20.109], [1.51, 9.416, 24.245], [0.06, 6.418, 11.266], [8.02, 9.419, 22.666], [3.159, 0.193, 16.842], [0.356, 4.167, 24.679], [9.431, 0.668, 23.148], [6.76, 9.42, 24.247], [6.643, 0.938, 20.434], [9.625, 4.128, 20.961], [1.506, 5.915, 24.249], [9.632, 7.671, 20.997], [4.243, 7.802, 17.474], [3.996, 4.234, 21.069], [1.32, 0.635, 16.37], [4.124, 1.96, 12.497], [4.017, 9.173, 10.679], [9.65, 1.727, 12.247], [2.348, 6.871, 16.617], [7.881, 0.987, 17.268], [7.602, 0.412, 11.961], [8.113, 3.513, 18.858], [6.64, 3.867, 20.764], [6.918, 4.931, 19.338], [6.131, 4.376, 14.372], [6.199, 7.335, 17.315], [8.87, 1.03, 18.707], [9.302, 7.535, 16.241], [4.863, 3.36, 16.012], [10.463, 1.451, 9.902], [9.34, 7.146, 13.862], [6.332, 1.71, 17.45], [1.084, 2.452, 20.46], [4.724, 2.324, 19.862]]}, "structure_after_r2SCAN": {"cell_angstrom": [10.5, 10.5, 30.0], "elements": "O Si O O Si O O O O O O O Si Si O O Si Si O O Si O O O O O O Si Si O Si Si O Si Si Si O Si O O O Si Si O O O O O Si Si O O Si Si O O O O O O Si O O O O Si O O O O Si O O O O Hf O O Hf O O O O O O O Hf O O O O O O Hf O O O O Hf O O O Hf Hf O O Hf Hf O O O O O O O O Hf O Hf O Hf Hf O Hf O Hf O Hf O Hf Hf O Hf O O Hf O Hf Hf O O Hf O Hf O O O O O O Tc Sr O O Tc O O O O Sr Sr Sr O Sr Sr", "tags": "111010100010011100000100100111111011000101011111000100100001010010110010122222112211112221212122112212111122211111121222122221212111212122211211111111111111111111111", "positions_angstrom": [[2.112, 4.978, 10.262], [3.822, 0.731, 13.405], [0.604, 4.008, 12.341], [10.174, 3.996, 5.317], [7.168, 4.346, 12.964], [6.128, 1.006, 5.795], [5.568, 1.445, 10.276], [4.032, 7.667, 8.418], [0.287, 7.834, 7.633], [8.171, 8.088, 7.983], [6.518, 3.228, 11.908], [9.475, 1.37, 5.708], [5.433, 10.312, 6.69], [2.959, 3.76, 9.506], [9.926, 8.624, 9.946], [1.943, 7.751, 9.986], [9.619, 8.668, 8.383], [2.504, 10.096, 6.951], [2.319, 4.42, 5.696], [2.261, 8.677, 6.149], [0.765, 8.012, 6.089], [6.929, 7.072, 10.029], [1.303, 0.606, 6.578], [10.314, 9.224, 5.478], [5.45, 7.512, 12.154], [5.412, 8.695, 6.372], [7.575, 3.194, 5.619], [1.753, 9.093, 13.29], [5.121, 2.648, 11.274], [4.318, 3.74, 10.437], [4.368, 8.682, 12.183], [10.033, 2.957, 13.107], [10.158, 4.112, 9.922], [4.936, 7.294, 7.114], [6.97, 7.24, 11.647], [0.697, 4.841, 10.983], [6.409, 2.52, 7.922], [6.594, 1.3, 8.983], [6.242, 6.45, 7.562], [2.075, 2.458, 9.481], [8.523, 5.543, 8.541], [0.592, 7.886, 10.809], [10.264, 0.127, 6.362], [8.013, 1.087, 9.674], [0.866, 8.609, 14.514], [0.602, 3.417, 17.527], [7.946, 8.377, 12.201], [2.326, 0.116, 13.133], [9.132, 2.937, 6.026], [0.816, 5.0, 5.95], [6.099, 10.469, 8.172], [3.022, 8.139, 12.899], [6.217, 2.586, 6.296], [9.75, 4.507, 8.415], [3.877, 1.218, 14.931], [9.269, 3.171, 7.63], [0.504, 5.069, 7.548], [4.152, 6.164, 6.238], [0.719, 6.55, 5.385], [4.902, 10.06, 12.915], [3.755, 4.588, 6.468], [4.02, 9.05, 15.575], [2.544, 9.824, 8.543], [3.454, 4.271, 8.032], [0.672, 8.88, 12.059], [7.463, 6.754, 8.554], [7.472, 5.796, 12.214], [8.71, 3.921, 13.304], [3.888, 0.28, 6.548], [4.923, 3.544, 5.97], [3.181, 8.598, 9.404], [9.679, 10.195, 7.825], [4.043, 0.301, 20.407], [2.754, 2.474, 22.104], [0.028, 2.465, 22.299], [4.158, 7.715, 22.594], [2.786, 0.717, 24.055], [8.038, 0.717, 24.056], [1.84, 5.211, 17.281], [3.595, 5.986, 18.051], [0.022, 5.962, 22.303], [8.032, 4.216, 24.07], [4.248, 7.912, 20.451], [3.077, 1.895, 17.547], [2.488, 4.0, 15.781], [9.814, 9.036, 17.844], [9.405, 4.212, 22.595], [2.782, 4.214, 24.065], [0.347, 0.71, 24.114], [0.326, 6.488, 17.78], [2.745, 5.96, 22.107], [5.648, 4.38, 17.715], [7.995, 5.96, 22.109], [10.334, 5.986, 19.695], [8.005, 2.476, 22.109], [0.028, 9.46, 22.296], [2.389, 8.897, 17.78], [4.708, 9.436, 18.242], [1.496, 2.465, 23.687], [8.035, 7.713, 24.06], [7.527, 9.026, 19.063], [5.593, 7.72, 24.124], [0.724, 8.221, 16.54], [7.964, 7.816, 17.356], [0.179, 2.594, 14.523], [1.599, 4.919, 19.43], [4.158, 4.216, 22.594], [6.747, 2.468, 23.691], [5.274, 9.465, 22.303], [8.35, 6.077, 18.488], [9.326, 0.957, 20.408], [7.681, 1.413, 14.744], [1.656, 7.425, 20.076], [7.316, 9.589, 16.18], [0.983, 10.317, 19.746], [0.343, 7.713, 24.119], [1.362, 2.365, 16.122], [5.598, 0.716, 24.117], [9.41, 7.711, 22.592], [5.591, 4.216, 24.123], [5.781, 9.646, 19.926], [4.164, 0.718, 22.591], [2.783, 7.713, 24.062], [6.742, 5.965, 23.695], [5.279, 2.469, 22.302], [8.041, 2.436, 19.984], [5.271, 5.968, 22.308], [2.579, 9.216, 19.874], [2.752, 9.464, 22.106], [3.253, 6.02, 20.047], [9.585, 9.533, 19.71], [6.072, 6.331, 19.505], [1.494, 9.46, 23.687], [0.145, 6.385, 11.282], [8.004, 9.463, 22.107], [3.311, 0.07, 16.695], [0.34, 4.212, 24.121], [9.415, 0.712, 22.589], [6.745, 9.465, 23.689], [6.609, 1.015, 19.81], [9.582, 4.145, 20.436], [1.491, 5.96, 23.691], [9.56, 7.696, 20.473], [4.182, 7.72, 16.966], [3.985, 4.276, 20.525], [1.431, 0.273, 16.185], [4.215, 2.02, 12.482], [4.043, 9.138, 10.645], [9.695, 1.713, 12.156], [2.242, 6.875, 16.119], [7.41, 0.8, 16.335], [7.655, 0.422, 12.089], [8.037, 3.554, 18.335], [6.596, 3.948, 20.3], [6.83, 4.948, 18.834], [6.259, 4.55, 14.212], [6.138, 7.239, 16.851], [8.643, 1.18, 17.454], [9.283, 7.511, 15.882], [4.801, 3.436, 15.562], [10.473, 1.445, 9.883], [9.42, 6.968, 13.628], [5.901, 1.423, 16.918], [1.093, 2.466, 19.904], [4.665, 2.401, 19.306]]}, "run_times": ["melt and quench of 2 cells with the learned potential PET-MAD, 64 runs (165 atoms): 2,570 to 5,866 s each on 4 vCPUs (AMD EPYC, Intel Xeon).", "r²SCAN relaxation, 127 runs (165 atoms): 171 to 1,228 s each on 16 vCPUs (AMD EPYC, Intel Xeon).", "HSE06 single point, 4 runs (165 atoms): 699 to 2,235 s each on 16 vCPUs (AMD EPYC, Intel Xeon)."]}